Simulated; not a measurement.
{"material": "amorphous SiO₂/largely crystalline HfO₂ with an oxide layer of 50% Ce and 50% Sc", "family": "dipole layers between amorphous silica and largely crystalline hafnia", "design": {"dopant": "Sc", "codopant": "Ce", "share": 50}, "added_cations_1e14_per_cm2": {"Ce": 3.63, "Sc": 3.63}, "method": "Learned potentials made this structure. NEP89 quenched the two films, and PET-MAD relaxed them, and then, with every mass set to 25 u, melted the middle of the stack at 5000 K, held it at 3200 K for 4.5 ps, cooled it to 1400 K in 9 ps and then to 100 K, and relaxed it. r²SCAN at 500 eV (PAW, Γ point, dipole correction) then relaxed it for up to 12 steps, towards 0.12 eV/Å. Atoms tagged 0 stayed where the potentials put them, and those tagged 2 moved as one body. The undoped stacks' and crystalline oxides' values were calculated beforehand in the DFT code, with the same PAW files. A threshold shift is the vacuum step of a blank, which is the same stack with a layer of HfO₂, less this stack's.", "check_against_measurements": "This method missed its check: for six elements, differences between mean shifts were 0.32 V off, where 0.25 was allowed and predicting no change gives 0.44. That supports a large change's direction, and not its size. The other quantities are unchecked. No measured shift was compared for Ce. Measured with Sc alone, in other stacks: −0.05 V for a whole film of its oxide, with fixed charge taken out (Adachi et al., ECS Transactions 11(4), 157, 2007).", "limits": "There is no silicon channel, gate metal or fixed charge, and the layer was put at the interface by hand. The potentials have no explicit long-range electrostatics. PET-MAD's energies favour large dipoles more than r²SCAN's do, so it probably exaggerates differences between layers. The slab's free faces can set its gap. The melt's height is fixed by an assumed volume for each oxide, which the added thickness mostly repeats.", "note": "This is one small glass. Its step scatters from glass to glass by 0.6 to 1.2 V, depending on the layer, so only the mean of many is a prediction. A state's shares are as the DFT code divides it among the atoms, and another division would give other shares.", "zero_of_the_shifts": "The blank only adds HfO₂ to HfO₂, which should shift nothing, yet its vacuum step lies 0.26 ± 0.05 V from that of the stack with no layer, for an unknown cause. So the zero of these shifts is unsure by about that much, and those from the blank were mostly more negative than the measured ones.", "threshold_shift_of_all_cells_V": {"mean": -0.417, "standard_error": 0.062, "cells": 126, "mean_from_the_stack_with_no_layer": -0.152}, "r2SCAN": {"vacuum_step_hafnia_less_silica_eV": -1.91, "slab_gap_eV": 2.039, "highest_filled_state_shares": {"O": 0.9, "Si": 0.01, "Hf": 0.02, "Sc": 0.0, "Ce": 0.06}, "lowest_empty_state_shares": {"O": 0.04, "Si": 0.0, "Hf": 0.0, "Sc": 0.0, "Ce": 0.95}, "threshold_shift_V": 0.385, "largest_force_left_eV_per_angstrom": 0.11, "dopants": {"Ce": {"effective_coordination_number": 4.64, "oxygen_bond_angstrom": 2.208, "share_of_its_oxygens_on_Si": 0.38, "share_of_its_oxygens_on_Hf": 0.38}, "Sc": {"effective_coordination_number": 4.56, "oxygen_bond_angstrom": 2.071, "share_of_its_oxygens_on_Si": 0.33, "share_of_its_oxygens_on_Hf": 0.56}}, "Si_O_Si_bridges": 43, "oxygens_on_one_Si": 10, "O_O_bonds": 0}, "structure_from_the_learned_potentials": {"cell_angstrom": [10.5, 10.5, 29.0], "elements": "O Si Si O O O Si O O O O Si O Si Si O Si Si O O O Si Si O O O O O O O O O Si O O O Si Si O O O Si O O O O Si O Si O Si O O O O Si O O Si Si O O Si Si O O Si O Si O O O Hf O O Hf O O Hf O O O Hf Hf Hf O O Hf O O Hf O O Hf O O O Hf O O O O O O Hf Hf O O O O O O O O O O O Hf Hf O O O O O O Hf Hf O O Hf O O Hf Hf Hf O O O O Hf O Hf Hf Hf Sc O O O O O O O O O Ce O Ce O Sc O Sc Ce O Ce O Sc", "tags": "1101111001111010111110111011011110010100000000110000011001111100100100001221221122211221221112221111111221112112122212211121221222112222211112211111111111111111111111", "positions_angstrom": [[1.317, 2.417, 9.559], [1.77, 7.965, 9.274], [0.545, 3.571, 8.756], [5.559, 0.934, 18.32], [0.107, 4.715, 9.874], [8.373, 3.655, 14.942], [6.462, 4.765, 11.703], [4.433, 6.752, 5.169], [5.133, 9.379, 5.665], [7.346, 9.295, 9.299], [4.84, 5.525, 9.378], [10.097, 6.199, 10.358], [2.818, 4.205, 13.734], [8.955, 9.348, 6.805], [3.704, 9.828, 11.009], [5.259, 4.156, 5.225], [1.491, 5.178, 14.019], [8.717, 10.345, 12.303], [1.038, 5.441, 15.55], [5.134, 10.173, 10.346], [9.779, 6.316, 11.908], [8.358, 6.497, 8.059], [0.805, 0.799, 13.392], [5.811, 6.228, 11.961], [4.094, 2.891, 16.559], [4.256, 7.725, 7.606], [8.71, 6.479, 9.6], [8.843, 6.276, 14.385], [6.817, 6.023, 7.983], [1.196, 1.832, 12.213], [8.924, 8.889, 12.93], [9.658, 0.865, 13.23], [6.201, 10.481, 9.227], [9.848, 2.943, 7.782], [9.446, 10.3, 8.019], [1.385, 9.812, 13.413], [4.066, 5.213, 5.603], [2.118, 2.054, 10.923], [5.896, 3.523, 7.635], [5.955, 1.586, 5.71], [10.474, 4.151, 5.492], [6.244, 3.152, 6.089], [1.408, 8.662, 7.842], [2.59, 8.597, 5.602], [10.284, 9.016, 5.88], [8.441, 7.936, 7.379], [9.204, 5.363, 13.067], [7.386, 1.147, 9.354], [6.064, 0.06, 6.323], [7.864, 3.404, 5.903], [1.165, 8.214, 6.309], [2.559, 4.74, 5.155], [1.379, 4.453, 7.658], [9.34, 10.45, 10.774], [3.161, 3.24, 11.297], [1.242, 4.994, 6.107], [0.971, 6.608, 6.138], [2.451, 6.517, 9.071], [3.846, 3.328, 12.768], [8.541, 10.448, 9.375], [4.085, 9.315, 12.5], [6.747, 4.259, 10.15], [9.262, 3.897, 6.567], [3.867, 6.323, 8.396], [2.82, 8.76, 10.186], [5.434, 0.229, 7.823], [4.122, 8.143, 6.008], [0.441, 7.549, 10.053], [6.134, 4.733, 8.696], [9.126, 5.378, 7.209], [7.634, 10.082, 6.166], [3.843, 5.244, 7.202], [4.054, 2.38, 18.476], [5.588, 7.666, 22.028], [5.586, 10.389, 21.835], [0.175, 2.343, 18.549], [9.087, 7.665, 22.027], [7.339, 5.179, 23.789], [8.328, 8.352, 14.78], [5.923, 3.537, 18.746], [9.09, 10.389, 21.835], [0.336, 2.738, 23.839], [9.087, 3.886, 23.416], [9.326, 5.139, 19.688], [7.325, 2.065, 18.496], [3.836, 5.18, 23.79], [9.085, 2.415, 22.027], [0.38, 7.971, 17.782], [3.836, 7.988, 23.842], [7.337, 2.738, 23.845], [9.059, 10.007, 19.654], [0.294, 1.051, 20.159], [4.0, 1.925, 13.58], [9.088, 9.135, 23.418], [0.338, 7.988, 23.841], [0.338, 10.43, 23.792], [7.052, 8.86, 19.517], [2.104, 5.513, 19.693], [7.406, 5.991, 19.972], [1.966, 6.615, 13.379], [3.32, 7.911, 15.438], [5.387, 6.693, 18.175], [3.827, 6.449, 20.288], [0.336, 5.18, 23.79], [2.088, 3.885, 23.416], [7.457, 7.225, 18.014], [2.068, 6.708, 18.08], [3.574, 4.128, 19.335], [7.337, 10.428, 23.792], [3.788, 1.08, 20.192], [0.701, 4.057, 19.388], [9.089, 5.139, 21.832], [10.196, 3.118, 16.768], [2.088, 10.388, 21.835], [5.588, 5.14, 21.833], [5.588, 2.415, 22.029], [7.388, 0.902, 20.198], [5.588, 3.886, 23.416], [7.337, 6.551, 22.316], [7.956, 10.376, 15.121], [0.08, 4.501, 13.42], [0.453, 9.103, 19.621], [2.088, 2.414, 22.027], [1.068, 1.469, 14.86], [3.837, 2.739, 23.842], [3.837, 1.299, 22.318], [5.386, 5.326, 19.621], [7.338, 7.987, 23.843], [2.086, 5.139, 21.833], [2.088, 9.135, 23.417], [0.326, 6.422, 20.259], [6.308, 8.445, 13.947], [0.336, 6.55, 22.315], [5.588, 9.136, 23.418], [0.336, 1.3, 22.317], [2.087, 7.666, 22.025], [3.837, 10.429, 23.793], [2.1, 1.524, 18.196], [9.602, 6.155, 17.919], [2.12, 10.289, 19.453], [5.306, 5.68, 14.881], [7.336, 1.3, 22.318], [3.837, 6.551, 22.315], [5.528, 10.086, 19.79], [3.571, 7.938, 17.424], [7.206, 0.411, 12.42], [7.116, 2.148, 16.526], [3.877, 9.136, 19.208], [7.91, 4.598, 12.45], [7.139, 7.993, 16.335], [5.394, 3.794, 12.542], [1.942, 9.29, 17.574], [9.023, 8.608, 18.203], [10.338, 8.266, 15.792], [6.274, 4.133, 15.824], [9.117, 0.894, 18.101], [9.039, 1.675, 15.453], [4.345, 0.14, 15.471], [1.521, 8.201, 14.553], [7.517, 5.268, 17.009], [3.086, 1.641, 15.373], [5.672, 0.037, 13.912], [2.904, 0.691, 10.75], [4.627, 7.132, 13.526], [8.791, 3.284, 19.223], [9.592, 4.985, 16.041]]}, "structure_after_r2SCAN": {"cell_angstrom": [10.5, 10.5, 29.0], "elements": "O Si Si O O O Si O O O O Si O Si Si O Si Si O O O Si Si O O O O O O O O O Si O O O Si Si O O O Si O O O O Si O Si O Si O O O O Si O O Si Si O O Si Si O O Si O Si O O O Hf O O Hf O O Hf O O O Hf Hf Hf O O Hf O O Hf O O Hf O O O Hf O O O O O O Hf Hf O O O O O O O O O O O Hf Hf O O O O O O Hf Hf O O Hf O O Hf Hf Hf O O O O Hf O Hf Hf Hf Sc O O O O O O O O O Ce O Ce O Sc O Sc Ce O Ce O Sc", "tags": "1101111001111010111110111011011110010100000000110000011001111100100100001221221122211221221112221111111221112112122212211121221222112222211112211111111111111111111111", "positions_angstrom": [[1.327, 2.417, 9.548], [1.79, 7.958, 9.261], [0.545, 3.571, 8.756], [5.626, 0.915, 18.206], [0.121, 4.717, 9.875], [8.442, 3.624, 14.85], [6.519, 4.762, 11.662], [4.433, 6.752, 5.169], [5.133, 9.379, 5.665], [7.328, 9.335, 9.33], [4.84, 5.522, 9.381], [10.12, 6.209, 10.345], [2.854, 4.154, 13.687], [8.955, 9.348, 6.805], [3.715, 9.823, 10.984], [5.259, 4.156, 5.225], [1.542, 5.154, 13.945], [8.741, 10.359, 12.255], [1.094, 5.465, 15.466], [5.13, 10.323, 10.374], [9.805, 6.304, 11.899], [8.358, 6.497, 8.059], [0.853, 0.792, 13.339], [5.934, 6.248, 11.896], [4.181, 2.879, 16.466], [4.256, 7.725, 7.606], [8.729, 6.49, 9.597], [8.87, 6.229, 14.338], [6.817, 6.023, 7.983], [1.219, 1.898, 12.218], [8.929, 8.883, 12.84], [9.706, 0.837, 13.201], [6.203, 10.538, 9.231], [9.848, 2.943, 7.782], [9.446, 10.3, 8.019], [1.428, 9.807, 13.28], [4.066, 5.213, 5.603], [2.125, 2.043, 10.903], [5.896, 3.523, 7.635], [5.955, 1.586, 5.71], [10.474, 4.151, 5.492], [6.244, 3.152, 6.089], [1.408, 8.662, 7.842], [2.59, 8.597, 5.602], [10.284, 9.016, 5.88], [8.441, 7.936, 7.379], [9.245, 5.311, 13.026], [7.398, 1.191, 9.318], [6.064, 0.06, 6.323], [7.864, 3.404, 5.903], [1.165, 8.214, 6.309], [2.559, 4.74, 5.155], [1.379, 4.453, 7.658], [9.362, 10.496, 10.738], [3.241, 3.174, 11.248], [1.242, 4.994, 6.107], [0.971, 6.608, 6.138], [2.442, 6.497, 9.056], [3.899, 3.301, 12.726], [8.535, 10.48, 9.357], [4.114, 9.277, 12.464], [6.77, 4.231, 10.125], [9.262, 3.897, 6.567], [3.867, 6.323, 8.396], [2.91, 8.716, 10.133], [5.434, 0.229, 7.823], [4.122, 8.143, 6.008], [0.471, 7.563, 10.072], [6.134, 4.733, 8.696], [9.126, 5.378, 7.209], [7.634, 10.082, 6.166], [3.843, 5.244, 7.202], [4.124, 2.367, 18.375], [5.65, 7.608, 21.913], [5.649, 10.331, 21.72], [0.237, 2.33, 18.453], [9.15, 7.608, 21.912], [7.402, 5.122, 23.674], [8.392, 8.317, 14.685], [5.983, 3.506, 18.665], [9.152, 10.331, 21.72], [0.399, 2.681, 23.724], [9.15, 3.829, 23.301], [9.385, 5.112, 19.576], [7.379, 2.05, 18.392], [3.899, 5.122, 23.674], [9.148, 2.357, 21.912], [0.439, 7.952, 17.664], [3.899, 7.93, 23.726], [7.399, 2.68, 23.73], [9.131, 9.996, 19.53], [0.349, 1.011, 20.039], [4.093, 1.907, 13.543], [9.151, 9.078, 23.303], [0.4, 7.93, 23.726], [0.4, 10.373, 23.677], [7.101, 8.835, 19.395], [2.165, 5.494, 19.576], [7.466, 5.972, 19.869], [2.033, 6.566, 13.267], [3.36, 7.891, 15.306], [5.443, 6.671, 18.063], [3.886, 6.42, 20.178], [0.399, 5.123, 23.674], [2.15, 3.828, 23.301], [7.521, 7.207, 17.915], [2.133, 6.699, 17.971], [3.636, 4.124, 19.191], [7.4, 10.371, 23.677], [3.852, 1.044, 20.076], [0.758, 4.038, 19.284], [9.151, 5.082, 21.717], [10.273, 3.098, 16.673], [2.15, 10.331, 21.72], [5.65, 5.082, 21.718], [5.65, 2.357, 21.914], [7.45, 0.869, 20.084], [5.65, 3.829, 23.301], [7.399, 6.493, 22.201], [7.98, 10.332, 15.05], [0.133, 4.466, 13.364], [0.527, 9.08, 19.485], [2.15, 2.356, 21.912], [1.124, 1.405, 14.824], [3.9, 2.681, 23.727], [3.899, 1.242, 22.202], [5.443, 5.307, 19.506], [7.4, 7.93, 23.728], [2.149, 5.082, 21.718], [2.15, 9.078, 23.302], [0.385, 6.394, 20.147], [6.347, 8.411, 13.865], [0.399, 6.492, 22.2], [5.651, 9.078, 23.303], [0.398, 1.242, 22.201], [2.149, 7.608, 21.91], [3.9, 10.372, 23.678], [2.169, 1.513, 18.076], [9.667, 6.149, 17.818], [2.189, 10.259, 19.307], [5.311, 5.67, 14.833], [7.399, 1.242, 22.203], [3.899, 6.493, 22.2], [5.587, 10.063, 19.67], [3.635, 7.914, 17.299], [7.253, 0.475, 12.398], [7.172, 2.151, 16.424], [3.941, 9.107, 19.087], [7.955, 4.543, 12.409], [7.202, 7.941, 16.226], [5.421, 3.843, 12.524], [2.012, 9.271, 17.443], [9.084, 8.604, 18.082], [10.4, 8.26, 15.664], [6.338, 4.139, 15.693], [9.173, 0.885, 17.976], [9.094, 1.639, 15.385], [4.366, 0.113, 15.429], [1.57, 8.18, 14.416], [7.591, 5.226, 16.942], [3.139, 1.615, 15.323], [5.724, -0.007, 13.871], [2.801, 0.618, 10.762], [4.668, 7.111, 13.424], [8.854, 3.257, 19.122], [9.648, 4.95, 15.976]]}, "run_times": ["melt and quench of 2 cells with the learned potential PET-MAD, 64 runs (166 atoms): 2,159 to 4,455 s each on 4 vCPUs (AMD EPYC, Intel Xeon).", "r²SCAN relaxation, 127 runs (166 atoms): 387 to 5,953 s each on 16 vCPUs (AMD EPYC, Intel Xeon).", "HSE06 single point, 4 runs (166 atoms): 468 to 1,099 s each on 16 vCPUs (AMD EPYC, Intel Xeon)."]}